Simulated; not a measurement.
{"formula": "C14H11NO3", "space_group": "P2_1", "property": "orbital make-up of the electronic states", "method": {"name": "r²SCAN+rVV10, with Löwdin's projections of the states", "program": "our DFT code", "known_error": "In our tests on 61 crystals, our DFT code and VASP agreed within 0.05 eV on a centre and 1 point on a share nine times in ten, but another choice of orbitals often changes a share by 10 to 60% of itself, and typically moves a centre by 0.1 eV, or by 0.3 for an early metal's d and 0.7 for a metal's p."}, "notes": ["Our DFT code projects the states on free atoms' orbitals, made orthogonal by Löwdin's method, and our own script averages over energy, so counts and shares are approximate.", "A shell's centre is the mean energy of the middle 80% of its filled states, over all its element's atoms, and its marks are the means around their 10% and 90% points. Its count includes its share of the bonds, so a formally empty shell has one too.", "What a shell has below the lowest energy that is counted, as in the 2s bands of N, O and F, is left out, so its count can be short.", "Energies are from the valence-band top, and states are counted down to −12 eV. A shell may have gaps between its marks, so its centre is a mean and needn't be a level. Weight in a distant band can pull a mark far out, and the centre too.", "The shares of the highest filled and the lowest empty state are means over any states that are degenerate with them. Those within 0.3 eV can differ, since a flatter band nearby can outweigh that state.", "The rest of the states lies in shells that aren't named, such as most elements' outer s, or in no orbital, as between the atoms.", "The remaining notes are on the crystal's structure and ground state.", "In a crystal of molecules, the gap in r²SCAN+rVV10 was typically 35 to 45% narrower than by G₀W₀ in our tests."], "values": {"filled_shells": {"C 2p": {"electrons_per_atom": 2.8, "centre_eV": -4.1, "lower_mark_eV": -9.1, "upper_mark_eV": -0.3}, "H 1s": {"electrons_per_atom": 0.7, "centre_eV": -5.11, "lower_mark_eV": -9.3, "upper_mark_eV": -2.3}, "O 2p": {"electrons_per_atom": 4.4, "centre_eV": -3.87, "lower_mark_eV": -8.5, "upper_mark_eV": -1.2}, "N 2p": {"electrons_per_atom": 1.9, "centre_eV": -7.81, "lower_mark_eV": -9.0, "upper_mark_eV": -5.7}}, "shares_within_0.3_eV_of_the_valence_band_top_percent": {"C 2p": 92, "O 2p": 6, "the rest": 1}, "shares_within_0.3_eV_of_the_conduction_band_bottom_percent": {"O 2p": 53, "N 2p": 36, "C 2p": 8, "the rest": 3}, "shares_of_the_highest_filled_state_percent": {"C 2p": 90, "O 2p": 8, "N 2p": 1, "the rest": 1}, "shares_of_the_lowest_empty_state_percent": {"O 2p": 53, "N 2p": 37, "C 2p": 7, "the rest": 3}}, "structure": {"cell": {"a": 8.48, "b": 6.042, "c": 11.259, "beta": 94.14}, "sites": [["C", "2a", 0.036, 0, 0.1968], ["C", "2a", 0.0815, 0.6289, 0.1283], ["C", "2a", 0.0803, 0.0903, 0.8819], ["C", "2a", 0.1261, 0.463, 0.8135], ["C", "2a", 0.1398, 0.8332, 0.1682], ["C", "2a", 0.1836, 0.2577, 0.8529], ["C", "2a", 0.1887, 0.9409, 0.5022], ["C", "2a", 0.2484, 0.7324, 0.4771], ["C", "2a", 0.2509, 0.0599, 0.6001], ["C", "2a", 0.3559, 0.2174, 0.8622], ["C", "2a", 0.3717, 0.6432, 0.55], ["C", "2a", 0.3742, 0.9699, 0.674], ["C", "2a", 0.4346, 0.7621, 0.6479], ["C", "2a", 0.4464, 0.0825, 0.7805], ["H", "2a", 0.0814, 0.16, 0.2265], ["H", "2a", 0.093, 0.0108, 0.445], ["H", "2a", 0.1265, 0.9319, 0.9136], ["H", "2a", 0.1616, 0.4997, 0.1037], ["H", "2a", 0.2082, 0.5909, 0.7905], ["H", "2a", 0.1989, 0.641, 0.4002], ["H", "2a", 0.2051, 0.2226, 0.6187], ["H", "2a", 0.2659, 0.8633, 0.1754], ["H", "2a", 0.4196, 0.4818, 0.5311], ["H", "2a", 0.4462, 0.5073, 0.1797], ["H", "2a", 0.47, 0.1926, 0.2946], ["O", "2a", 0.3404, 0.2102, 0.0702], ["O", "2a", 0.4257, 0.7203, -0.0048], ["O", "2a", 0.4515, 0.322, 0.7846], ["N", "2a", 0.4299, 0.2175, 0.9903]], "relaxed_in": "r²SCAN+rVV10", "starting_structure": "a measured one from the Crystallography Open Database"}, "ground_state": {"method": "r²SCAN+rVV10", "program": "our DFT code", "energy_above_hull_meV_per_atom": 359, "magnetic_order": "none"}, "notes_on_the_results": {"notes": ["The remaining notes are on the crystal's structure and ground state.", "Its volume ends 6% smaller than in the measured structure from which it began. The calculation leaves out thermal and zero-point expansion."]}, "run_times": {"this_property": ["Our DFT code, r²SCAN+rVV10 single point with density of states (58 atoms, 36 k-points, 315-point k-mesh for the density of states): 2.4 min on 16 vCPUs (AMD EPYC)."]}}